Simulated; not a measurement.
{"formula": "KYbBi", "space_group": "P4/nmm", "property": "effective masses", "method": {"name": "r²SCAN+rVV10 without spin–orbit coupling or phonons, as the bare bands' conductivity masses, averaged over each edge's carriers at 300 K", "program": "The DFT code and BoltzTraP2 26.3.1"}, "notes": ["A carrier's mass is the harmonic mean over directions.", "The distance to the next band is the least at one k-point, among the states within 0.1 eV of the edge.", "Spin–orbit coupling on its heavy atoms can change the masses markedly.", "Spin–orbit coupling splits a degenerate valence top, and can make the holes' density-of-states mass lighter.", "Values are capped at 50 mₑ. A heavier mass is only rough, and the interpolation's noise can make it far too light.", "Coordinates of k are in the reciprocal axes of the conventional cell.", "The remaining notes are on the crystal's structure and ground state.", "r²SCAN binds trivalent Yb too weakly, by about 0.6 eV for each Yb atom beyond its usual error, and divalent YbCl₂ by 0.4, in our tests against measurement.", "r²SCAN puts ytterbium's filled 4f states too high, so the real gap may be much wider than r²SCAN's.", "With spin–orbit coupling a gap in r²SCAN+rVV10 is usually too narrow, so it needn't be nearer the real one than the gap without."], "caution": "Some of these results are doubtful; see the notes after them.", "values": {"electron_mass_mₑ": 0.61, "electron_masses_by_direction_mₑ": {"in the ab plane": 0.61, "along c": 0.59}, "electron_density_of_states_mass_mₑ": 0.98, "effective_density_of_conduction_states_at_300_K_per_cm3": 2.4e+19, "conduction_bottom_at": "M", "distance_to_the_next_conduction_band_eV": 0.0, "hole_mass_mₑ": "over 50", "hole_masses_by_direction_mₑ": {"in the ab plane": "over 50", "along c": "over 50"}, "hole_density_of_states_mass_mₑ": "over 50", "valence_top_at": "A", "distance_to_the_next_valence_band_eV": 0.0}, "structure": {"origin_choice": 2, "cell": {"a": 5.265, "c": 8.47}, "sites": [["K", "2c", 0.25, 0.25, 0.3648], ["Yb", "2a", 0.75, 0.25, 0], ["Bi", "2c", 0.25, 0.25, 0.788]], "relaxed_in": "r²SCAN+rVV10", "starting_structure": "a calculated one from the Open Quantum Materials Database"}, "ground_state": {"method": "r²SCAN+rVV10", "program": "dft", "energy_above_hull_meV_per_atom": 3, "magnetic_order": "none"}, "notes_on_the_results": {"notes": ["Two bands meet at the conduction bottom, to within 5 meV.", "The valence band comes within 0.02 eV of its top at M too.", "Holes, whose edge lies at A: 87 mₑ in the ab plane and 990 along c, with a harmonic mean of 120. Their band comes within 0.02 eV of that edge at M, where the gap counts as direct. Their density-of-states mass, with all bands and valleys, is 98 mₑ. Two bands meet at the edge, to within 5 meV.", "HSE06 puts the conduction bottom at Γ, so the electrons' masses may differ from these.", "HSE06 puts the valence top near k = (0.25, 0.25, 0.5), so the holes' masses may differ from these.", "The gap of these bands, 0.17 eV, is well under HSE06's, 1.24, so their edges may be other states than the real ones, or have other shapes.", "A check of the slopes at some points suggests that the interpolation makes the holes about 13% too heavy.", "r²SCAN+rVV10 puts ytterbium's filled 4f states too high, so the holes here may be theirs where a real crystal's aren't.", "The remaining notes are on the crystal's structure and ground state.", "Spin–orbit coupling takes the ground state's density of states at the Fermi level from 0.00 to 11.52 per eV per atom."], "on_the_method": {"known_error": "We have no test on bands as narrow as its holes', whose masses depend strongly on the functional, and whose real carriers often hop as small polarons."}}, "run_times": {"this_property": ["r²SCAN+rVV10 single point with band energies, 4 runs (6 atoms, 100 k-points): from 11 s (bands at 1 k-point) to 22 s (bands at 101 k-points) on 4 vCPUs (Intel Xeon), summing to 59 s.", "r²SCAN+rVV10 single point with band energies, 3 runs (6 atoms, 100 k-points): from 12 s (bands at 110 k-points) to 20 s (bands at 320 k-points) on 16 vCPUs (Intel Xeon), summing to 47 s.", "BoltzTraP2, band interpolation and Boltzmann transport (6 atoms, 16 bands, 227 irreducible k-points): 17 s on 4 vCPUs (AMD EPYC).", "Together these used 18 vCPU-minutes."]}}